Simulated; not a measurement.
{"series": "A free film of a compound in the phase polar orthorhombic (Pca2₁) with (100) faces, 6 layers of cations thick, in a 1×2 cell, at its crystal's own lattice, bare", "what_changes": "the compound", "about": "These values are gathered from the members' own records, and the series may have further members that aren't given here. A pair of members is compared in the methods that have both. The methods disagree on it if two put it in opposite orders, each by more than any stated margin, and it's otherwise too close to tell if one is within that margin. Signs are counted likewise. A percentage is null where the mean size is within the margin. Agreement between methods doesn't show that they're right.", "quantities": [{"quantity": "the mean surface energy of its two faces, in J/m²", "methods_and_checks": ["Single points, in VASP unless another code is named, on r²SCAN+rVV10 structures that the learned potential PET-MAD searched, at 0 K with static nuclei. One-shot HSE06 is HSE06's energy and levels on r²SCAN+rVV10's orbitals, without self-consistency. r²SCAN+rVV10's bare surface energies, as means over Wulff shapes, against 17 measured on oxides, nearly all by calorimetry on powders: 28% off on average (our mark is 25%), and 7 are too large in size; the changes between them are 79% off (mark 50%), and 37 of 49 go the right way. This missed our marks. The measurements disagree too: monoclinic ZrO2 has 3.45 J/m² by its heat of solution (Radha et al., 2009), and 1.93 by that of adsorbing water (Drazin and Castro, 2015). r²SCAN+rVV10's shifts of the outer atoms, against 18 from diffraction on TiO2, Al2O3, MgO and ZnO: 64% off on average (our mark is 40%), and 12 are too large in size; 16 of 18 have the right sign. This missed our marks. A search with twice the effort, from another seed, found a lower form, by over 0.02 J/m², in 0 of 40 bare films that keep their phase. The largest gain was 0.00 J/m², or 0% of their mean surface energy. The records give the forms so found, but a film with no such start may have missed as much."], "members": [{"member": "HfO2", "note": "It isn't the lowest form, as in the face's smallest cell a film that we count as having left this phase lies 0.06 J/m² lower in r²SCAN+rVV10.", "r²SCAN+rVV10": 1.987, "r²SCAN": 1.702, "PBEsol": 1.633, "LDA": 1.911, "one-shot HSE06": 1.532, "HSE06": 1.526}, {"member": "ZrO2", "note": "It isn't the lowest form, as in the face's smallest cell a film that we count as having left this phase lies 0.03 J/m² lower in r²SCAN+rVV10.", "r²SCAN+rVV10": 1.765, "r²SCAN": 1.504, "PBEsol": 1.457, "LDA": 1.738, "one-shot HSE06": 1.372, "HSE06": 1.373}, {"member": "Hf0.5Zr0.5O2", "note": "It isn't the lowest form, as in the face's smallest cell a film that we count as having left this phase lies 0.04 J/m² lower in r²SCAN+rVV10.", "r²SCAN+rVV10": 1.874, "r²SCAN": 1.602, "PBEsol": 1.544, "LDA": 1.822, "one-shot HSE06": 1.452, "HSE06": 1.448}], "agreement": {"margin": 0.02, "all methods": {"on_each_member's_sign": {"agree": 3, "disagree": 0}, "on_each_pair's_order": {"agree": 3, "disagree": 0}}, "r²SCAN against r²SCAN+rVV10": {"on_each_member's_sign": {"agree": 3, "disagree": 0}, "on_each_pair's_order": {"agree": 3, "disagree": 0}, "mean_difference": -0.273, "mean_absolute_difference_as_percent_of_the_mean_size": 14.5, "mean_absolute_difference_in_changes_between_members_as_percent_of_their_mean_size": 10.8}, "PBEsol against r²SCAN+rVV10": {"on_each_member's_sign": {"agree": 3, "disagree": 0}, "on_each_pair's_order": {"agree": 3, "disagree": 0}, "mean_difference": -0.331, "mean_absolute_difference_as_percent_of_the_mean_size": 17.6, "mean_absolute_difference_in_changes_between_members_as_percent_of_their_mean_size": 20.7}, "LDA against r²SCAN+rVV10": {"on_each_member's_sign": {"agree": 3, "disagree": 0}, "on_each_pair's_order": {"agree": 3, "disagree": 0}, "mean_difference": -0.0517, "mean_absolute_difference_as_percent_of_the_mean_size": 2.8, "mean_absolute_difference_in_changes_between_members_as_percent_of_their_mean_size": 22.1}, "one-shot HSE06 against r²SCAN+rVV10": {"on_each_member's_sign": {"agree": 3, "disagree": 0}, "on_each_pair's_order": {"agree": 3, "disagree": 0}, "mean_difference": -0.423, "mean_absolute_difference_as_percent_of_the_mean_size": 22.6, "mean_absolute_difference_in_changes_between_members_as_percent_of_their_mean_size": 27.9}, "HSE06 against r²SCAN+rVV10": {"on_each_member's_sign": {"agree": 3, "disagree": 0}, "on_each_pair's_order": {"agree": 3, "disagree": 0}, "mean_difference": -0.426, "mean_absolute_difference_as_percent_of_the_mean_size": 22.7, "mean_absolute_difference_in_changes_between_members_as_percent_of_their_mean_size": 31.1}}}, {"quantity": "the film's energy over the compound's usual crystal, in meV per cation", "methods_and_checks": ["Single points, in VASP unless another code is named, on r²SCAN+rVV10 structures that the learned potential PET-MAD searched, at 0 K with static nuclei. One-shot HSE06 is HSE06's energy and levels on r²SCAN+rVV10's orbitals, without self-consistency. r²SCAN+rVV10's bare surface energies, as means over Wulff shapes, against 17 measured on oxides, nearly all by calorimetry on powders: 28% off on average (our mark is 25%), and 7 are too large in size; the changes between them are 79% off (mark 50%), and 37 of 49 go the right way. This missed our marks. The measurements disagree too: monoclinic ZrO2 has 3.45 J/m² by its heat of solution (Radha et al., 2009), and 1.93 by that of adsorbing water (Drazin and Castro, 2015). r²SCAN+rVV10's shifts of the outer atoms, against 18 from diffraction on TiO2, Al2O3, MgO and ZnO: 64% off on average (our mark is 40%), and 12 are too large in size; 16 of 18 have the right sign. This missed our marks. A search with twice the effort, from another seed, found a lower form, by over 0.02 J/m², in 0 of 40 bare films that keep their phase. The largest gain was 0.00 J/m², or 0% of their mean surface energy. The records give the forms so found, but a film with no such start may have missed as much."], "members": [{"member": "HfO2", "note": "It isn't the lowest form, as in the face's smallest cell a film that we count as having left this phase lies 0.06 J/m² lower in r²SCAN+rVV10.", "r²SCAN+rVV10": 566.9, "r²SCAN": 509.0, "PBEsol": 489.1, "LDA": 550.8, "one-shot HSE06": 474.6, "HSE06": 473.5}, {"member": "ZrO2", "note": "It isn't the lowest form, as in the face's smallest cell a film that we count as having left this phase lies 0.03 J/m² lower in r²SCAN+rVV10.", "r²SCAN+rVV10": 507.5, "r²SCAN": 452.8, "PBEsol": 442.3, "LDA": 505.3, "one-shot HSE06": 429.8, "HSE06": 430.4}, {"member": "Hf0.5Zr0.5O2", "note": "It isn't the lowest form, as in the face's smallest cell a film that we count as having left this phase lies 0.04 J/m² lower in r²SCAN+rVV10.", "r²SCAN+rVV10": 535.8, "r²SCAN": 479.6, "PBEsol": 464.8, "LDA": 526.6, "one-shot HSE06": 451.2, "HSE06": 450.7}], "agreement": {"margin": 3.0, "all methods": {"on_each_member's_sign": {"agree": 3, "disagree": 0}, "on_each_pair's_order": {"agree": 3, "disagree": 0}}, "r²SCAN against r²SCAN+rVV10": {"on_each_member's_sign": {"agree": 3, "disagree": 0}, "on_each_pair's_order": {"agree": 3, "disagree": 0}, "mean_difference": -56.3, "mean_absolute_difference_as_percent_of_the_mean_size": 10.5, "mean_absolute_difference_in_changes_between_members_as_percent_of_their_mean_size": 5.4}, "PBEsol against r²SCAN+rVV10": {"on_each_member's_sign": {"agree": 3, "disagree": 0}, "on_each_pair's_order": {"agree": 3, "disagree": 0}, "mean_difference": -71.3, "mean_absolute_difference_as_percent_of_the_mean_size": 13.3, "mean_absolute_difference_in_changes_between_members_as_percent_of_their_mean_size": 21.2}, "LDA against r²SCAN+rVV10": {"on_each_member's_sign": {"agree": 3, "disagree": 0}, "on_each_pair's_order": {"agree": 3, "disagree": 0}, "mean_difference": -9.17, "mean_absolute_difference_as_percent_of_the_mean_size": 1.7, "mean_absolute_difference_in_changes_between_members_as_percent_of_their_mean_size": 23.4}, "one-shot HSE06 against r²SCAN+rVV10": {"on_each_member's_sign": {"agree": 3, "disagree": 0}, "on_each_pair's_order": {"agree": 3, "disagree": 0}, "mean_difference": -84.9, "mean_absolute_difference_as_percent_of_the_mean_size": 15.8, "mean_absolute_difference_in_changes_between_members_as_percent_of_their_mean_size": 24.6}, "HSE06 against r²SCAN+rVV10": {"on_each_member's_sign": {"agree": 3, "disagree": 0}, "on_each_pair's_order": {"agree": 3, "disagree": 0}, "mean_difference": -85.2, "mean_absolute_difference_as_percent_of_the_mean_size": 15.9, "mean_absolute_difference_in_changes_between_members_as_percent_of_their_mean_size": 27.4}}}, {"quantity": "the film's gap, in eV", "methods_and_checks": ["Single points, in VASP unless another code is named, on r²SCAN+rVV10 structures that the learned potential PET-MAD searched, at 0 K with static nuclei. One-shot HSE06 is HSE06's energy and levels on r²SCAN+rVV10's orbitals, without self-consistency. The crystals' ionisation energies in HSE06, one-shot or self-consistent, against 9 from photoemission on oxides and GaN: 7% off on average (our mark is 10%), and 3 are too large in size; the changes between them are 71% off (mark 50%), and 24 of 27 go the right way. This missed our marks. A search with twice the effort, from another seed, found a lower form, by over 0.02 J/m², in 0 of 40 bare films that keep their phase. The largest gain was 0.00 J/m², or 0% of their mean surface energy. The records give the forms so found, but a film with no such start may have missed as much. One-shot gaps are wider than self-consistent ones by 10% in TiO2, 32% in CeO2, and within 5% of them in our other compounds that had both."], "members": [{"member": "HfO2", "note": "It isn't the lowest form, as in the face's smallest cell a film that we count as having left this phase lies 0.06 J/m² lower in r²SCAN+rVV10.", "r²SCAN+rVV10": 4.29, "one-shot HSE06": 5.53, "HSE06": 5.41}, {"member": "ZrO2", "note": "It isn't the lowest form, as in the face's smallest cell a film that we count as having left this phase lies 0.03 J/m² lower in r²SCAN+rVV10.", "r²SCAN+rVV10": 4.01, "one-shot HSE06": 5.21, "HSE06": 5.1}, {"member": "Hf0.5Zr0.5O2", "note": "It isn't the lowest form, as in the face's smallest cell a film that we count as having left this phase lies 0.04 J/m² lower in r²SCAN+rVV10.", "r²SCAN+rVV10": 3.89, "one-shot HSE06": 5.12, "HSE06": 5.01}], "agreement": {"margin": 0.05, "all methods": {"on_each_member's_sign": {"agree": 3, "disagree": 0}, "on_each_pair's_order": {"agree": 3, "disagree": 0}}, "one-shot HSE06 against r²SCAN+rVV10": {"on_each_member's_sign": {"agree": 3, "disagree": 0}, "on_each_pair's_order": {"agree": 3, "disagree": 0}, "mean_difference": 1.22, "mean_absolute_difference_as_percent_of_the_mean_size": 30.1, "mean_absolute_difference_in_changes_between_members_as_percent_of_their_mean_size": 10.0}, "HSE06 against r²SCAN+rVV10": {"on_each_member's_sign": {"agree": 3, "disagree": 0}, "on_each_pair's_order": {"agree": 3, "disagree": 0}, "mean_difference": 1.11, "mean_absolute_difference_as_percent_of_the_mean_size": 27.3, "mean_absolute_difference_in_changes_between_members_as_percent_of_their_mean_size": 7.5}}}, {"quantity": "the crystal's ionisation energy through the film's faces, as their mean, in eV", "methods_and_checks": ["Single points, in VASP unless another code is named, on r²SCAN+rVV10 structures that the learned potential PET-MAD searched, at 0 K with static nuclei. One-shot HSE06 is HSE06's energy and levels on r²SCAN+rVV10's orbitals, without self-consistency. The crystals' ionisation energies in HSE06, one-shot or self-consistent, against 9 from photoemission on oxides and GaN: 7% off on average (our mark is 10%), and 3 are too large in size; the changes between them are 71% off (mark 50%), and 24 of 27 go the right way. This missed our marks. A search with twice the effort, from another seed, found a lower form, by over 0.02 J/m², in 0 of 40 bare films that keep their phase. The largest gain was 0.00 J/m², or 0% of their mean surface energy. The records give the forms so found, but a film with no such start may have missed as much. One-shot gaps are wider than self-consistent ones by 10% in TiO2, 32% in CeO2, and within 5% of them in our other compounds that had both."], "members": [{"member": "HfO2", "note": "It isn't the lowest form, as in the face's smallest cell a film that we count as having left this phase lies 0.06 J/m² lower in r²SCAN+rVV10.", "r²SCAN+rVV10": 8.03, "one-shot HSE06": 8.79, "HSE06": 8.78}, {"member": "ZrO2", "note": "It isn't the lowest form, as in the face's smallest cell a film that we count as having left this phase lies 0.03 J/m² lower in r²SCAN+rVV10.", "r²SCAN+rVV10": 7.78, "one-shot HSE06": 8.53, "HSE06": 8.53}, {"member": "Hf0.5Zr0.5O2", "note": "It isn't the lowest form, as in the face's smallest cell a film that we count as having left this phase lies 0.04 J/m² lower in r²SCAN+rVV10.", "r²SCAN+rVV10": 7.88, "one-shot HSE06": 8.63, "HSE06": 8.62}], "agreement": {"margin": 0.05, "all methods": {"on_each_member's_sign": {"agree": 3, "disagree": 0}, "on_each_pair's_order": {"agree": 3, "disagree": 0}}, "one-shot HSE06 against r²SCAN+rVV10": {"on_each_member's_sign": {"agree": 3, "disagree": 0}, "on_each_pair's_order": {"agree": 3, "disagree": 0}, "mean_difference": 0.753, "mean_absolute_difference_as_percent_of_the_mean_size": 9.5, "mean_absolute_difference_in_changes_between_members_as_percent_of_their_mean_size": 4.0}, "HSE06 against r²SCAN+rVV10": {"on_each_member's_sign": {"agree": 3, "disagree": 0}, "on_each_pair's_order": {"agree": 3, "disagree": 0}, "mean_difference": 0.747, "mean_absolute_difference_as_percent_of_the_mean_size": 9.5, "mean_absolute_difference_in_changes_between_members_as_percent_of_their_mean_size": 4.0}}}, {"quantity": "the mean surface stress, in N/m", "methods_and_checks": ["Single points, in VASP unless another code is named, on r²SCAN+rVV10 structures that the learned potential PET-MAD searched, at 0 K with static nuclei. One-shot HSE06 is HSE06's energy and levels on r²SCAN+rVV10's orbitals, without self-consistency. It hasn't been checked against measurements. A search with twice the effort, from another seed, found a lower form, by over 0.02 J/m², in 0 of 40 bare films that keep their phase. The largest gain was 0.00 J/m², or 0% of their mean surface energy. The records give the forms so found, but a film with no such start may have missed as much."], "members": [{"member": "HfO2", "note": "It isn't the lowest form, as in the face's smallest cell a film that we count as having left this phase lies 0.06 J/m² lower in r²SCAN+rVV10.", "r²SCAN+rVV10": 1.21}, {"member": "ZrO2", "note": "It isn't the lowest form, as in the face's smallest cell a film that we count as having left this phase lies 0.03 J/m² lower in r²SCAN+rVV10.", "r²SCAN+rVV10": 0.79}, {"member": "Hf0.5Zr0.5O2", "note": "It isn't the lowest form, as in the face's smallest cell a film that we count as having left this phase lies 0.04 J/m² lower in r²SCAN+rVV10.", "r²SCAN+rVV10": 0.98}]}, {"quantity": "the polar shift in the film's middle, as a percentage of the crystal's", "methods_and_checks": ["Single points, in VASP unless another code is named, on r²SCAN+rVV10 structures that the learned potential PET-MAD searched, at 0 K with static nuclei. One-shot HSE06 is HSE06's energy and levels on r²SCAN+rVV10's orbitals, without self-consistency. It hasn't been checked against measurements. A search with twice the effort, from another seed, found a lower form, by over 0.02 J/m², in 0 of 40 bare films that keep their phase. The largest gain was 0.00 J/m², or 0% of their mean surface energy. The records give the forms so found, but a film with no such start may have missed as much."], "members": [{"member": "HfO2", "note": "It isn't the lowest form, as in the face's smallest cell a film that we count as having left this phase lies 0.06 J/m² lower in r²SCAN+rVV10.", "r²SCAN+rVV10": 87.0}, {"member": "ZrO2", "note": "It isn't the lowest form, as in the face's smallest cell a film that we count as having left this phase lies 0.03 J/m² lower in r²SCAN+rVV10.", "r²SCAN+rVV10": 79.0}, {"member": "Hf0.5Zr0.5O2", "note": "It isn't the lowest form, as in the face's smallest cell a film that we count as having left this phase lies 0.04 J/m² lower in r²SCAN+rVV10.", "r²SCAN+rVV10": 84.0}]}]}